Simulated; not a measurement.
{"formula": "C9H10ClF2NPd", "space_group": "P-1", "property": "Bader charges", "method": {"name": "r²SCAN+rVV10, with Bader's analysis of the density", "program": "our DFT code", "known_error": "In our tests on over 100 crystals, our DFT code's and VASP's mean charges of an element differed by 0.01 e in the median, and by about 0.3 e at most, in perchlorates, where our DFT code's match a calculation with all the electrons."}, "notes": ["Sites are numbered by element in the order of the structure's list, and are given only where an element's atoms differ by 0.05 e or more.", "A Bader charge is not an oxidation state: in a salt it's usually smaller, and in an alloy it also counts how the atoms share the space.", "Our own script averages the atoms' charges, and gives any maximum of the density on a bond between two like atoms of a non-metal or metalloid to those atoms.", "The remaining notes are on the crystal's structure and ground state.", "In a crystal of molecules, the gap in r²SCAN+rVV10 was typically 35 to 45% narrower than by G₀W₀ in our tests."], "values": {"mean_charges_e": {"N": -1.01, "H": 0.06, "Pd": 0.55, "C": 0.2, "Cl": -0.54, "F": -0.69}, "charges_of_unlike_sites_e": {"H1": 0.04, "H2": 0.06, "H3": 0.04, "H4": 0.06, "H5": 0.03, "H6": 0.05, "H7": 0.08, "H8": 0.08, "H9": 0.05, "H10": 0.08, "C1": 0.28, "C2": 0.3, "C3": -0.09, "C4": 0.28, "C5": 0.53, "C6": 0.0, "C7": 0.01, "C8": -0.01, "C9": 0.51}, "mean_basin_volumes_Å3": {"N": 8.0, "H": 6.4, "Pd": 20.6, "C": 9.2, "Cl": 28.1, "F": 15.5}}, "structure": {"cell": {"a": 7.337, "b": 8.33, "c": 8.917, "alpha": 80.07, "beta": 65.95, "gamma": 72.99}, "sites": [["N", "2i", 0.1545, 0.2137, 0.2306], ["H", "2i", -0.0005, 0.3323, 0.4561], ["H", "2i", 0.041, 0.5836, 0.849], ["H", "2i", 0.0472, 0.1097, 0.4746], ["H", "2i", 0.1496, 0.7669, 0.5956], ["H", "2i", 0.1386, 0.4731, 0.2042], ["H", "2i", 0.2232, 0.3745, 0.0165], ["H", "2i", 0.313, 0.6344, 0.2014], ["H", "2i", 0.3374, 0.0289, 0.6459], ["H", "2i", 0.3757, 0.2382, 0.3174], ["H", "2i", 0.4686, 0.2044, 0.1059], ["Pd", "2i", 0.1306, 0.024, 0.1206], ["C", "2i", 0.0029, 0.2223, 0.4025], ["C", "2i", 0.1169, 0.38, 0.1444], ["C", "2i", 0.3324, 0.8868, 0.2127], ["C", "2i", 0.3685, 0.1669, 0.2284], ["C", "2i", 0.3699, 0.2725, 0.6566], ["C", "2i", 0.3838, 0.712, 0.2354], ["C", "2i", 0.4192, 0.099, 0.6773], ["C", "2i", 0.4301, 0.9808, 0.2589], ["C", "2i", 0.4688, 0.3657, 0.6984], ["Cl", "2i", 0.1162, 0.8013, 0.0003], ["F", "2i", 0.2253, 0.3538, 0.5947], ["F", "2i", 0.4176, 0.5347, 0.6755]], "relaxed_in": "r²SCAN+rVV10", "starting_structure": "a measured one from the Crystallography Open Database"}, "ground_state": {"method": "r²SCAN+rVV10", "program": "our DFT code", "energy_above_hull_meV_per_atom": 256, "magnetic_order": "none"}, "notes_on_the_results": {"notes": ["The remaining notes are on the crystal's structure and ground state.", "Its volume ends 5% smaller than in the measured structure from which it began. The calculation leaves out thermal and zero-point expansion."]}, "run_times": {"this_property": ["Our DFT code, r²SCAN+rVV10 single point with Bader charges (48 atoms, 80 k-points): 40 s on 16 vCPUs (Intel Xeon)."]}}